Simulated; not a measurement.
{"formula": "TiTaC2", "space_group": "R-3m", "property": "electron–phonon coupling and superconductivity", "method": {"name": "Harmonic phonons and their coupling to the electrons by linear response in r²SCAN, without spin–orbit coupling, and then the isotropic Eliashberg equations, with an assumed μ* of 0.13, the conventional value (arXiv:cond-mat/9604124), which we take at the phonons' root mean square energy", "program": "dft", "known_error": "In our tests on 39 superconductors it gave 0.3 to 5.5 times the measured transition temperature, and typically 1.3 times, on 20 its λ was typically 1.5 times the value inferred from experiment, and a few metals that hardly superconduct, or don't, got transitions of up to 12 K."}, "notes": ["The mesh of phonons stands for a supercell 12 Å wide. The electrons' smearing of 0.4 eV, with which the phonons were calculated, can hide a weak charge-density wave. For the sums over the Fermi surface, the phonons and their coupling were interpolated onto a much denser mesh.", "Spin–orbit coupling is left out, which may matter with Ta.", "Our own script gets the gap at 0 K, which is Δ and not 2Δ, from the isotropic transition by Mitrović's fit, the coherence length from that gap, and the penetration depth from λ and the plasma energy, as means over directions for a crystal without defects."], "caution": "The crystal's structure or ground state is in some doubt; see the notes after the results.", "values": {"electron_phonon_coupling_lambda": 0.53, "lambda_by_the_element_that_moves": {"Ti": 0.16, "Ta": 0.2, "C": 0.18}, "three_lowest_branches_share_of_lambda_percent": 38, "most_strongly_coupled_share_of_the_zone_that_gives_half_of_lambda_percent": 38, "superconducting_temperature_K": 3.1, "superconducting_temperature_at_other_mu_star_K": {"0.10": 5.1, "0.16": 1.7}, "superconducting_temperature_anisotropic_K": 3.4, "superconducting_temperature_by_mcmillans_formula_K": 3.8, "superconducting_temperature_by_allen_and_dynes_formula_K": 3.9, "superconducting_gap_meV": 0.47, "gap_spread_percent": 39, "london_penetration_depth_nm": 38, "coherence_length_nm": 220, "sommerfeld_coefficient_with_phonon_enhancement_mJ_per_K2_per_mol_of_formula_units": 4.1, "states_of_both_spins_at_fermi_level_per_eV_per_atom": 0.28, "plasma_energy_eV": 6.4, "root_mean_square_fermi_speed_1e6_m_per_s": 0.76, "coupling_weighted_logarithmic_mean_phonon_energy_meV": 34, "coupling_weighted_root_mean_square_phonon_energy_meV": 48, "lambda_times_mean_square_phonon_energy_meV2": 1200, "phonon_energy_below_which_half_of_lambda_lies_meV": 34, "highest_phonon_energy_meV": 91}, "structure": {"cell": {"a": 3.114, "c": 15.209}, "sites": [["Ti", "3a", 0, 0, 0], ["Ta", "3b", 0, 0, 0.5], ["C", "6c", 0, 0, 0.251]], "relaxed_in": "r²SCAN", "starting_structure": "a calculated one from the Materials Project"}, "ground_state": {"method": "r²SCAN", "program": "dft", "energy_above_hull_meV_per_atom": 10, "magnetic_order": "none"}, "notes_on_the_results": {"notes": ["The anisotropic transition temperature is from equations that let the gap vary over the Fermi surface, and follow the density of states away from the Fermi level. At a quarter of that temperature, the middle 90% of the states at the Fermi level have gaps of 0.40 to 0.60 meV, a spread of 39% of their mean.", "With an eighth of the points on the mesh for the Fermi surface, λ comes out 8% higher, and the transition 1.3 K higher. That is usually mostly the coarser mesh's own error, and no error bar. The full mesh's density of states is within 3% of the converged one. The phonons' own mesh wasn't refined.", "The remaining notes are on the crystal's structure and ground state.", "The crystal lies 10 meV per atom above another structure of this formula, one from our own calculations in space group I4_1/amd."]}, "run_times": {"this_property": ["r²SCAN single point (4 atoms, 256 k-points): 4 s on 4 vCPUs (AMD EPYC).", "r²SCAN relaxation (4 atoms, 864 k-points, 4 steps): 7 s on 4 vCPUs (Intel Xeon 6975P-C).", "r²SCAN relaxation (4 atoms, 5,324 k-points, 3 steps): 6 s on 16 vCPUs (AMD EPYC).", "r²SCAN DFPT electron–phonon coupling with its ground state, Boltzmann resistivity and Eliashberg equations (4 atoms, 864 k-points, 32-point q-mesh, 16,384-point fine k- and q-mesh): 24 min on 16 vCPUs (Intel Xeon).", "Together these used 6.5 vCPU-hours."]}}